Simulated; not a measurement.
{"formula": "HgNiO2", "space_group": "R-3m", "property": "electric field gradients and quadrupole couplings", "method": {"name": "r²SCAN+U (U = 2.4 eV on Ni)", "program": "our DFT code", "known_error": "These runs use our DFT code's usual PAW data, as the ground state did."}, "notes": ["The gradients are for atoms at rest. Vzz is the tensor's principal value of largest size. A coupling is the size of eQVzz/h, for the isotope's tabulated quadrupole moment Q (Stone, IAEA, INDC(NDS)-0833, 2021).", "Spin–orbit coupling is left out, which can move the gradients at and beside Hg. In our tests it moved some heavy elements' by next to nothing, and Bi's in Bi₂Se₃ by over half.", "We haven't compared a gradient at Hg with measurement, so the known error doesn't cover it.", "The gradients are those of the magnetic state, whose order, uneven filling of the orbitals or slight distortion can give a site a gradient or an asymmetry that the structure's symmetry forbids. Where it makes a site's atoms differ, the largest is given. An NQR line leaves out the hyperfine field of that order, which would split it.", "The remaining notes are on the crystal's structure and ground state.", "In our tests on oxides of divalent Mn or Ni, the gap in r²SCAN with a U was mostly too narrow, by up to 1.8 eV.", "r²SCAN+U can choose the wrong magnetic order, or give one to a crystal that really has none."], "caution": "The crystal's structure or ground state is in some doubt; see the notes after the results.", "structure": {"cell": {"a": 3.157, "c": 17.986}, "sites": [["Hg", "3a", 0, 0, 0], ["Ni", "3b", 0, 0, 0.5], ["O", "6c", 0, 0, 0.1107]], "relaxed_in": "r²SCAN+U (U = 2.4 eV on Ni)", "starting_structure": "a calculated one from the Materials Project"}, "values": {"sites": {"Hg": {"Vzz_1e21_V_per_m2": -74.1, "asymmetry": 0.0, "Vzz_axis": "along c (towards a neighbouring O)", "isotope": "201Hg", "quadrupole_coupling_size_MHz": 694, "highest_NQR_line_MHz": 347}, "Ni": {"Vzz_1e21_V_per_m2": 0.88, "asymmetry": 0.03, "isotope": "61Ni", "quadrupole_coupling_size_MHz": 3.44, "highest_NQR_line_MHz": 1.72}, "O": {"Vzz_1e21_V_per_m2": 12.2, "asymmetry": 0.02, "isotope": "17O", "quadrupole_coupling_size_MHz": 7.54, "highest_NQR_line_MHz": 2.26}}}, "ground_state": {"method": "r²SCAN+U", "program": "our DFT code", "energy_above_hull_meV_per_atom": 12, "magnetic_order": "antiferromagnetic"}, "notes_on_the_results": {"notes": ["The gradient at Ni is less sure than the known error says. In our repeats of gradients over 0.3 × 10²¹ V/m² that passed our other checks, our DFT code's and VASP's sizes differed by over a quarter at 17 of 48 sites of Ni, against 4% of the sites of most other elements.", "The remaining notes are on the crystal's structure and ground state.", "In its magnetic order, a distortion strains the crystal by up to 0.8% and shifts atoms by up to 0.02 Å, which is averaged out in the structure that is given."]}, "run_times": {"this_property": ["Our DFT code, r²SCAN+U single point with electric field gradients (16 atoms, 216 k-points, spin-polarised): 4.8 min on 4 vCPUs (Intel Xeon)."]}}